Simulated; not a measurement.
{"formula": "CsNaAl2Br8", "space_group": "R-3", "property": "band gap", "method": {"name": "HSE06, without phonons or spin–orbit coupling, but for the values that name the coupling", "program": "dft"}, "notes": ["The change that spin–orbit coupling makes to the gap is from HSE06 made self-consistent with it.", "Coordinates of k are in the reciprocal axes of the conventional cell."], "structure": {"cell": {"a": 6.786, "c": 29.089}, "sites": [["Cs", "3a", 0, 0, 0], ["Na", "3b", 0, 0, 0.5], ["Al", "6c", 0, 0, 0.251], ["Br", "6c", 0, 0, 0.3303], ["Br", "18f", 0.0005, 0.3535, 0.4408]], "relaxed_in": "r²SCAN+rVV10", "starting_structure": "a calculated one from the Alexandria database"}, "values": {"band_gap_eV": 5.66, "gap_type": "direct", "valence_top_at": "Γ", "conduction_bottom_at": "Γ", "least_direct_gap_eV": 5.66, "band_gap_with_spin_orbit_eV": 5.52, "least_direct_gap_with_spin_orbit_eV": 5.52}, "ground_state": {"method": "r²SCAN+rVV10", "program": "dft", "energy_above_hull_meV_per_atom": 0, "band_gap_eV": 5.06, "magnetic_order": "none"}, "notes_on_the_results": {"notes": ["The valence bands are as high at a point near k = (0.2, 0.36, 1.01), to within 0.01 eV."], "on_the_method": {"known_error": "In our tests on ten ionic halides to which it gave 4 to 6 eV, HSE06 was 1.1 to 2.6 eV narrower than the measured band gap."}}, "run_times": {"this_property": ["HSE06 single point with band energies (12 atoms, 16 k-points, bands at 4 k-points): 16 s on 16 vCPUs (Intel Xeon).", "r²SCAN+SOC single point with band energies (12 atoms, 25 k-points, with a search for the band edges over many further k-points): 8 s on 16 vCPUs (Intel Xeon).", "HSE06+SOC single point with band energies (12 atoms, 16 k-points, bands at 2 k-points): 45 s on 16 vCPUs (AMD EPYC).", "r²SCAN single point, 2 runs (12 atoms): 9 s (108 k-points) and 10 s (32 k-points) on 4 vCPUs.", "r²SCAN single point with band energies (12 atoms, 32 k-points, bands at 50 k-points): 5 s on 16 vCPUs (Intel Xeon).", "r²SCAN single point with band energies (12 atoms, 32 k-points, bands at 33 k-points): 16 s on 4 vCPUs (Intel Xeon).", "Together these used 22 vCPU-minutes."]}}